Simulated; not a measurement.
{"formula": "Rb2HgPb", "space_group": "Cmcm", "property": "electric field gradients and quadrupole couplings", "method": {"name": "r²SCAN", "program": "dft", "known_error": "These runs use's own PAW data, which differ from the ground state's."}, "notes": ["The gradients are for atoms at rest. Vzz is the tensor's principal value of largest size. A coupling is the size of eQVzz/h, for the isotope's tabulated quadrupole moment Q (Stone, IAEA, INDC(NDS)-0833, 2021).", "Spin–orbit coupling is left out, which can move the gradients at and beside Hg and Pb. In our tests it moved some heavy elements' by next to nothing, and Bi's in Bi₂Se₃ by over half.", "We haven't compared a gradient at Hg and Pb with measurement, so the known error doesn't cover it.", "The remaining notes are on the crystal's structure and ground state.", "Without spin–orbit coupling, the gap in r²SCAN of a compound of Pb, Bi or Po can be far wider than the real one, as it is in PbTe and Bi₂Te₃."], "values": {"sites": {"Rb": {"Vzz_1e21_V_per_m2": -1.76, "asymmetry": 0.58, "isotope": "87Rb", "quadrupole_coupling_size_MHz": 5.67, "highest_NQR_line_MHz": 2.99}, "Hg": {"Vzz_1e21_V_per_m2": -54.5, "asymmetry": 0.35, "Vzz_axis": "towards a neighbouring Pb", "isotope": "201Hg", "quadrupole_coupling_size_MHz": 510, "highest_NQR_line_MHz": 260}, "Pb": {"Vzz_1e21_V_per_m2": -25.0, "asymmetry": 0.37}}}, "structure": {"cell": {"a": 11.489, "b": 8.51, "c": 7.037}, "sites": [["Rb", "8g", 0.1697, 0.3381, 0.25], ["Hg", "4a", 0, 0, 0], ["Pb", "4c", 0, 0.7344, 0.25]], "relaxed_in": "r²SCAN", "starting_structure": "a calculated one from the Alexandria database"}, "ground_state": {"method": "r²SCAN", "program": "dft", "energy_above_hull_meV_per_atom": 6, "magnetic_order": "none"}, "run_times": {"this_property": ["r²SCAN single point with electric field gradients (8 atoms, 128 k-points): 45 s on 4 vCPUs (Intel Xeon)."]}}